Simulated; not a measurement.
{"formula": "Ba2CoO4", "space_group": "P2_1/c", "property": "band gap and magnetic moments under pressure", "method": {"name": "r²SCAN+U (U = 2.3 eV on Co), from cells of slightly less and more volume with the shape and atoms relaxed, at 0 K", "program": "dft", "known_error": "In our tests of r²SCAN on nine mostly stiff crystals without moments, the gap's dE/d ln V was on average 1.0 eV from the measured one and its dE/dP 7 meV per GPa, though a soft crystal's error per GPa can be many times that, and those tests say nothing of a magnet's slopes."}, "notes": ["The remaining notes are on the crystal's structure and ground state.", "In our tests on oxides, the gap in r²SCAN with a U missed measured ones by 0.5 eV on average, and was about as often too wide as too narrow.", "r²SCAN+U can choose the wrong magnetic order, or give one to a crystal that really has none."], "structure": {"cell": {"a": 5.993, "b": 7.627, "c": 11.764, "beta": 117.89}, "sites": [["Ba", "4e", 0.0395, 0.0039, 0.3085], ["Ba", "4e", 0.3195, 0.1518, 0.0802], ["Co", "4e", 0.3369, 0.7233, 0.0813], ["O", "4e", 0.1382, 0.6729, 0.6379], ["O", "4e", 0.2348, 0.683, 0.4233], ["O", "4e", 0.2964, 0.0076, 0.5754], ["O", "4e", 0.3397, 0.2198, 0.821]], "relaxed_in": "r²SCAN+U (U = 2.3 eV on Co)", "starting_structure": "a calculated one from the Materials Project"}, "values": {"gap_slope_with_pressure_meV_per_GPa": -17.4, "gap_slope_with_log_volume_eV": 1.07, "least_direct_gap_slope_with_log_volume_eV": 1.07, "log_moment_slope_with_log_volume": 0.05, "hydrostatic_bulk_modulus_GPa": 61.6}, "ground_state": {"method": "r²SCAN+U", "program": "dft", "energy_above_hull_meV_per_atom": 0, "band_gap_eV": 1.81, "magnetic_order": "antiferromagnetic"}, "notes_on_the_results": {"notes": ["With 2% less and more volume (steps of 0.02 in ln V), and the shape and atoms relaxed, in the same magnetic order, the pressure changes by +1.24 and −1.22 GPa, which is a bulk modulus of 61.6 GPa. Each 1% of volume changes a by 0.54%, b by 0.17% and c by 0.20%, and the angles too.", "The r²SCAN+U gap changes by −22 meV when squeezed and by +21 meV when stretched, so dE/d ln V is 1.07 eV and dE/dP is −17.4 meV per GPa.", "The gap stays direct, so the least direct gap has nearly the same slope.", "The integral of the spin density's size, which is 0.73 μB per atom, changes by −0.10% when squeezed and by +0.09% when stretched, so d ln m/d ln V is 0.05."]}, "run_times": {"this_property": ["r²SCAN+U relaxation in a fixed cell, 9 runs (56 atoms, 48 k-points, spin-polarised): from 93 s (3 steps) to 2.6 min (4 steps) on 16 vCPUs (AMD EPYC), summing to 20 min.", "r²SCAN+U single point with band energies, 3 runs (56 atoms, 48 k-points, bands at 31 k-points, spin-polarised): 95 s to 2.2 min each on 16 vCPUs (AMD EPYC), summing to 5.6 min.", "Together these used 6.7 vCPU-hours."]}}